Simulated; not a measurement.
{"formula": "SrAg6Ga2", "space_group": "P4/mmm", "property": "Bader charges", "method": {"name": "r²SCAN, with Bader's analysis of the density", "program": "our DFT code", "known_error": "In our tests on over 100 crystals, our DFT code's and VASP's mean charges of an element differed by 0.01 e in the median, and by about 0.3 e at most, in perchlorates, where our DFT code's match a calculation with all the electrons."}, "notes": ["Sites are numbered by element in the order of the structure's list, and are given only where an element's atoms differ by 0.05 e or more.", "A Bader charge is not an oxidation state: in a salt it's usually smaller, and in an alloy it also counts how the atoms share the space.", "Our own script averages the atoms' charges, and gives any maximum of the density on a bond between two like atoms of a non-metal or metalloid to those atoms.", "Electrons between the atoms, as in an electride, count as an atom's unless the density has a maximum there."], "values": {"mean_charges_e": {"Sr": 1.4, "Ag": -0.18, "Ga": -0.15}, "charges_of_unlike_sites_e": {"Ag1": -0.03, "Ag2": -0.03, "Ag3": -0.26}, "mean_basin_volumes_Å3": {"Sr": 19.4, "Ag": 19.6, "Ga": 20.3}}, "structure": {"cell": {"a": 4.455, "c": 8.959}, "sites": [["Sr", "1a", 0, 0, 0], ["Ag", "1b", 0, 0, 0.5], ["Ag", "1d", 0.5, 0.5, 0.5], ["Ag", "4i", 0, 0.5, 0.2995], ["Ga", "2h", 0.5, 0.5, 0.1437]], "relaxed_in": "r²SCAN", "starting_structure": "a calculated one from the Alexandria database"}, "ground_state": {"method": "r²SCAN", "program": "our DFT code", "energy_above_hull_meV_per_atom": 29, "magnetic_order": "none"}, "run_times": {"this_property": ["Our DFT code, r²SCAN single point with Bader charges (9 atoms, 486 k-points): 30 s on 4 vCPUs (AMD EPYC)."]}}